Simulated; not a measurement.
{"formula": "ZnP4", "space_group": "P4_12_12", "property": "point defect", "of": {"defect": "Se on P's site", "site": ["P", "8b", 0.0122, 0.8988, 0.1251]}, "method": {"name": "r²SCAN supercell at one k-point, searched from several starting structures in PBEsol, corrected for its size, and set against HSE06's band edges", "program": "VASP 6.6.1, with our DFT code for the band edges and the permittivity, and pydefect 0.10.1 for the correction"}, "notes": ["Charges from +1 to −1 were calculated, in a supercell of 80 atoms whose images lie 10.0 Å apart. There, at one mean-value k-point, away from Γ, VASP relaxed twelve defect structures with PBEsol, and then, with r²SCAN, the best at each charge that the defect held. A relaxation stops, often at its first step in the second functional, once it is predicted to gain under 4 meV more in the first or 8 meV in the second, and that gain is counted. One that runs out of steps may have up to 50 meV left. The size correction (after Kumagai and Oba) uses a static permittivity of 18 to 76 by axis. Of two sites it is on the one that is lowest at a charge of +1, by 0.62 eV in PBEsol. Its other charges were started only there, and on another site its levels may differ.", "Only the nearest neighbours are listed, so longer bonds may be left out.", "The remaining notes are on the crystal's structure and ground state.", "The gap in r²SCAN is typically 20 to 30% too narrow, by our tests."], "caution": "Some of these results are doubtful; see the notes after them.", "structure": {"cell": {"a": 5.021, "c": 14.531}, "sites": [["Zn", "4a", 0.1969, 0.1969, 0], ["P", "8b", 0.0122, 0.8988, 0.1251], ["P", "8b", 0.0748, 0.6813, 0.799]], "relaxed_in": "r²SCAN", "starting_structure": "a calculated one from the Materials Project"}, "values": {"host_band_gap_eV": 1.55, "stable_charges": [1, -1], "further_charges_may_be_stable": true, "transition_levels": [{"charges": "+1/-1", "above_valence_band_eV": 1.11, "below_conduction_band_eV": 0.44}], "formation_energy_with_fermi_level_at_valence_band_top_eV": {"+1": 0.31, "0": 1.49, "-1": 2.54}, "formation_energy_with_fermi_level_in_mid_gap_eV": 1.08, "growth_for_these_energies": {"favours_the_defect": "most", "chemical_potentials_from_elements_at_0_K_eV": {"Se": -0.71, "P": 0.0}, "in_equilibrium_with": ["the phases into which the crystal would decompose, in its place", "elemental P", "solid ZnP₂ from the Materials Project", "solid ZnSe from the Materials Project"]}, "capture_of_a_carrier": {"charge_before": -1, "captures": "hole", "zero_phonon_line_eV": 1.05, "relaxation_energy_eV": 0.4, "mean_phonon_energy_meV": 23, "huang_rhys_factor": 16.9, "classical_barrier_to_nonradiative_capture_eV": 0.27, "emission_peak_if_radiative_eV": 0.65, "emission_width_at_300_K_eV": 0.35}}, "ground_state": {"method": "r²SCAN", "program": "our DFT code", "energy_above_hull_meV_per_atom": 49, "magnetic_order": "none"}, "notes_on_the_results": {"notes": ["Aligned by the mean electrostatic potential, HSE06's valence-band top lies 0.26 eV below r²SCAN's, and its conduction-band bottom 0.14 eV above r²SCAN's, whose gap is 1.15 eV with the supercell's settings. Unless it is said below, a deep level stays put while those edges move, so its depth changes by that edge's shift.", "The level (+1/−1) takes more than one electron at once, but there the charge 0 lies 0.07 eV higher, so near that a negative U isn't shown.", "At a charge of +1, it has 2 P at 2.30 Å and 2 Zn at 2.78 Å, where P had 2 P at 2.19 Å and 2 Zn at 2.54 Å. At a charge of −1, it has 1 P at 2.21 Å and 2 Zn at 2.63 Å, where P had 2 P at 2.19 Å and 2 Zn at 2.54 Å (of which 1 P is now 3.10 Å away), and one P atom has moved 0.8 Å away from the defect's site.", "These energies put the crystal 49 meV per atom above its competing phases of other formulas, so it is taken as level with them, which narrows the chemical potentials' range or fixes them.", "At a charge of −1 the defect can capture a hole from the valence-band top, which frees 1.05 eV. The atoms then move, by 3.0 amu^½ Å in mass-weighted distance, and give 0.40 eV to phonons, so the emission peaks at 0.65 eV. Of that relaxation, 0.09 eV is the correction for the cell's size, mostly for the ions' polarisation beyond it. The motion and its forces are only those within the cell. By the forces that set off that motion, the phonons' mean energy is 23 meV, and so the Huang–Rhys factor is 17. That makes the band 0.23 eV wide at half its height in the cold, and 0.35 eV at 300 K. The two states' parabolas cross 0.27 eV up, which is the classical barrier to capture without light. Any error in HSE06's gap passes into these energies. This capture is at the level (0/−1), 1.05 eV above the valence-band top and 0.51 eV below the conduction-band bottom. That isn't among the levels above, since the state at a charge of 0 misses being stable by 0.07 eV where it comes nearest. In that state, with one unpaired electron and 65% of the atoms' spin on one P and one Se, it has 2 P at 2.24 to 2.66 Å and 2 Zn at 2.66 to 2.72 Å, where P had 2 P at 2.19 Å and 2 Zn at 2.54 Å. Stiff modes rule the phonons' mean energy, so the Huang–Rhys factor is a lower bound. In our tests in GaN, this method's emission peaks were 0.15 to 0.9 eV too low."], "on_the_method": {"known_error": "Twenty donors' levels were 0.15 eV from measured ones on average, but the seven deeper than 0.1 eV were 0.4 off and the worst 1.4; formation energies were 0.5 eV off for Schottky and Frenkel pairs, nearly all in halides, and a like calculation of neutral oxygen vacancies was 0.8 eV off."}}, "run_times": {"this_property": ["Our DFT code, r²SCAN single point (20 atoms, 32 k-points): 12 s on 4 vCPUs (AMD EPYC).", "Our DFT code, HSE06 single point with band energies (20 atoms, 50 k-points, bands at 4 k-points): 4.1 min on 16 vCPUs (AMD EPYC).", "Our DFT code, r²SCAN single point with band energies (20 atoms, 50 k-points, bands at 4 k-points): 13 s on 4 vCPUs (AMD EPYC).", "Our DFT code, r²SCAN DFPT Γ-point phonons, permittivity and Born charges with their ground state (20 atoms, 72 k-points, further k-points of its own for the field's response): 92 s on 16 vCPUs (AMD EPYC).", "Our DFT code, r²SCAN DFPT Γ-point phonons with their ground state (20 atoms, 256 k-points): 2.6 min on 16 vCPUs (AMD EPYC).", "pydefect, finite-size charge corrections, 12 runs: 2 to 4 s each on 4 vCPUs (AMD EPYC), summing to 36 s.", "Its runs, timed or not, include those on the perfect crystal, and any on an element, but not those behind its hull of competing phases."]}}